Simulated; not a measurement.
{"formula": "KPt2Se3", "space_group": "R-3m", "property": "electronic permittivity and Born charges", "method": {"name": "HSE06 perturbation theory, with the ions held, on the structure from r²SCAN+rVV10", "program": "dft", "known_error": "In our tests of HSE06 on 19 crystals without moments, the electronic permittivity was typically 2% from the measured one, and at worst 35% too low."}, "notes": ["The indices and the reflectance, at normal incidence, hold well below the gap and above the vibrations, and the polarisability is by Clausius and Mossotti's relation. A single permittivity is a mean over directions, and the single index and the reflectance follow from the mean electronic permittivity. The principal indices are listed lowest first, and the birefringence is their spread.", "Tensors have x along a and y in the plane of a and b, and a Born tensor is that of the atom at its site's listed position, with a row for each direction of the field. An element's sites are numbered in the structure's order.", "The structure's stability wasn't tested in HSE06.", "The values leave out spin–orbit coupling.", "The remaining notes are on the crystal's structure and ground state.", "With spin–orbit coupling a gap in r²SCAN+rVV10 is usually too narrow, so it needn't be nearer the real one than the gap without."], "caution": "Some of these results are doubtful; see the notes after them.", "values": {"electronic_permittivity": 8.22, "refractive_index": 2.87, "principal_refractive_indices": [2.091, 3.185, 3.185], "birefringence": 1.094, "reflectance_below_the_gap": 0.233, "electronic_polarisability_Å3_per_formula_unit": 25.2, "electronic_permittivity_tensor": [[10.1, 0, 0], [0, 10.1, 0], [0, 0, 4.37]], "born_charges_e": [{"site": "K", "mean": 1.36, "tensor": [[1.18, 0, 0], [0, 1.18, 0], [0, 0, 1.7]]}, {"site": "Pt1", "mean": 1.63, "tensor": [[2.64, 0, 0], [0, 2.64, 0], [0, 0, -0.38]]}, {"site": "Pt2", "mean": 0.27, "tensor": [[1.47, 0, 0], [0, -0.34, -0.96], [0, -0.67, -0.31]]}, {"site": "Se", "mean": -0.86, "tensor": [[-1.22, 0.18, -0.02], [0.18, -1.01, 0.01], [0.12, -0.07, -0.35]]}]}, "structure": {"cell": {"a": 7.38, "c": 18.988}, "sites": [["K", "6c", 0, 0, 0.2008], ["Pt", "3a", 0, 0, 0], ["Pt", "9e", 0.5, 0, 0], ["Se", "18h", 0.1626, 0.8374, 0.6003]], "relaxed_in": "r²SCAN+rVV10", "starting_structure": "a calculated one from the Materials Project"}, "ground_state": {"method": "r²SCAN+rVV10", "program": "dft", "energy_above_hull_meV_per_atom": 0, "magnetic_order": "none"}, "notes_on_the_results": {"notes": ["The DFT code puts the error of ε∞ from its k-points at 0.13, or 1.6% of its mean, which is within the 5% that we allow.", "Where the gap without exact exchange is narrow or closed, as it is here, HSE06's electronic permittivity can be far off.", "The remaining notes are on the crystal's structure and ground state.", "At its size, the gap in r²SCAN+rVV10 is typically 20 to 40% too narrow, by our tests, and can be under half the real one."]}, "run_times": {"this_property": ["HSE06 single point (12 atoms, 3×3×3 k-mesh): 33 s on 16 vCPUs (Intel Xeon).", "HSE06 DFPT permittivity and Born charges with their ground state (12 atoms, 3×3×3 k-mesh, 6×6×6 k-mesh for the field's response in a reduced basis, 2×2×2 k-mesh for the exact exchange in that response): 21 min on 32 vCPUs (Intel Xeon).", "Together these used 11 vCPU-hours."]}}